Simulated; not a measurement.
{"film": "TiSi2", "face": "C49-TiSi₂(021)", "precursor": "Ti(N(CH3)2)4", "co_reactants": ["SiH2Cl2"], "about": "A calculated cycle of thermal atomic layer deposition (ALD), in growth on one face of the film itself, so it says nothing of nucleation on another material. Its values are calculated, and use a measurement only where they say so. The precursor and the process may never have been tried, and volatility wasn't calculated. * marks an adsorbed species, (g) a gas and (s) a solid. Formulas show which atoms are joined, and no multiple bonds.", "caveat": "In rev-vdW-DF2's tests of this slab with Cl, CO and an adatom, a finer k-mesh than the energies' moved an energy of adsorption by up to 0.010 eV (0.7%), a wider cell (where the site was the same) by 0.01 eV (0.8%), and more held layers by 0.04 eV (3.3%), where the percentages are of those energies' mean size. By rev-vdW-DF2's static energies this ending would take up more Si even at the film's Si-poor limit, so a lone fragment here binds to a face that would probably be partly covered. The solid TiSi2 of a cycle's reactions is the usual form, against which this one's static energy is -0.015 eV an atom in rev-vdW-DF2. The film is taken to be this form of the crystal, though it may grow in another, or be amorphous.", "series": ["Thermal ALD on C49-TiSi₂(021) with SiH2Cl2, in which the metal's precursor changes", "Thermal ALD on C49-TiSi₂(021) from Ti(N(CH3)2)4, in which the co-reactant changes", "Thermal ALD from Ti(N(CH3)2)4 and SiH2Cl2, in which the film or its face changes"], "conditions": "Ti(N(CH3)2)4 at 10 Pa for 2 s, then SiH2Cl2 at 100 Pa for 10 s, each followed by 5 s in vacuum.", "method": {"slab": "The slab was cut from the crystal at rev-vdW-DF2's lattice (a = 3.537, b = 13.585, c = 3.572 Å), and is 8.6 Å thick, with its lowest 56% of atoms held and Si outermost. In rev-vdW-DF2 it had the lowest surface energy, by only 0.1%, of 34 endings of 9 low-index faces that aren't polar, each in its smallest cell, at chemical potentials midway between those of the film's equilibria with its two neighbouring solids.", "dft": "Plane-wave PAW DFT in our DFT code. Each adsorbed fragment and each step was calculated alone on a slab about 11 to 14 Å wide. Learned potentials proposed poses and paths, and rev-vdW-DF2 gave the structures and the adsorbates' harmonic vibrations. r²SCAN+rVV10, optB88-vdW and RPBE are single points on those. optB88-vdW is close kin to rev-vdW-DF2, so their agreement shows little. RPBE has no dispersion, and can leave a molecule unbound on those structures, which acts as a false barrier to its landing, so its kinetics means little for bulky precursors.", "network": "The steps were listed by rule: the loss of each ligand, the scissions of small fragments, chosen transfers of H and of ligands, and the ways to volatile products. A step outside that list may be faster. A metal complex or silane that any of our cycles doses is taken only in the pose in which it lands, even where a step makes it on the face. Some have a form that is lower by 0.2 to about 2 eV, so such a step can be far too slow. A larger ligand breaks down only by the one or two routes that a rough search with the learned potential PET-MAD found easiest, and takes H in one order. That choice matters: for one Ru precursor, adding other cycles' carbon fragments cut the growth 7 to 600 times, and the precursor's own deposition thousands of times.", "rates": "Harmonic transition-state theory, on the adsorbates' own modes less a saddle's lowest, with those under 50 cm⁻¹ raised to that, and ideal gases with their full entropy. There's no tunnelling, and equivalent paths count once. Diffusion and a molecule's landing in its adsorbed state are assumed to have no barrier. An atom joins or leaves a solid, with no barrier, as a bare adatom. On a flat face a lone one usually lies well above the solid, so the last ligand may leave more easily at a real step or island. A metal atom can also do so with one of the face's O, as at a kink, and in a further run with one halogen. Either can give etching, which may or may not be real. Where DFT's layers of a compound film's own elements, or of Al or Zn, gather into islands, atoms also pass straight between those and the solids, which can speed etching as well as growth, though a step's values are a lone adatom's. Other atoms first have to leave theirs.", "simulation": "Our own mean-field rate equations, with 15 sites a nm² and nothing fitted to measurements, ran from the clean face for up to 100 cycles. Residues can go on building up for thousands, so even a growth that isn't marked as still changing may later fall, or stop. By-products never return, one with a metal, Si or B but no C or H leaves no faster than its vapour pressure in that functional allows (where it isn't also a reactant, and the calculated solids and 100 Pa of O2 can make it up; RPBE's is often many powers of ten above the others', and can give false etching), and the face keeps its structure. In a cycle, residues stay on top and block the face, and a solid that their chemical potentials favour is only noted. The precursor was also run by itself, on the steps that all its cycles on this face share, and once more with its metal's carbides, nitrides, oxides and phosphides free to grow and one atomic layer of the film within reach. Any carbon of its own can also become graphite, with no barrier, in a third such run, and in no other. In those three its own O, and its N except on a nitride, are crowded as its other fragments are. No other solid has a surface of its own, so the model can miss the growth of an oxide that ends a real window. The cycles ended sooner only where they repeated exactly, or were very slow to integrate. Any others are marked as still changing if their deposit varied by over 5% plus 0.005 atoms a nm² in the last 30, unless they swing. A swing's mean can depend on the time steps. The metal and each calculated compound of the film's two elements can grow, with no barrier to nucleation or to mixing, though a bare metal atom reaches a compound only through its pure solid, and one atomic layer of the earlier film can react in each cycle, or in the whole of a reactant's run by itself. Many windows rest on that depth. Si or B that nothing takes up stays adsorbed, so its dose limits itself by assumption. Bare foreign adatoms that are under 1e-20 a site name no solid, unless the face also holds islands of them, or bare carbon chains.", "crowding": "A fragment's binding weakens as in DFT's layers of it, or of one with the same two or more atoms other than H, and steeply beyond the densest, which a small cell can make too sharp for a large ligand. Any other, and NH3, is raised by the layer's spreading pressure times its van der Waals footprint, and if it's volatile by at most its binding. Any attraction in DFT's layers is left out, unless single atoms gather into islands. A gas with a calculated vapour pressure counts as volatile above 1e-4 Pa, a sharp switch that can itself start or stop the growth. Only this cycle's own layers lend their curves, so another cycle on this face may crowd the same fragment differently. A molecule that may lie on top of the layer takes almost no room, so one that evaporates slowly can pile up past a layer. A metal complex's saddle is raised as its reactants are, and any other by the mean of its two sides. There are no hydrogen bonds between unlike species, so NH3 and H2O are hindered too much. In 5678 of our rev-vdW-DF2 calculations of a fragment or a saddle in a layer of another, made after this rule was chosen, the mean rise was 0.52 eV, and 0.80 eV by this rule, whose mean error was 0.50 eV (77% of the rises' mean size). 40% of those layers were of O, CO, Cl or F, and 75% on pure metals. A full layer can jam, since a step's products need their whole size in it, which can give a false lack of growth. Growth can be very sensitive to those sizes: making one residue 7% smaller cut one cycle's a hundredfold, and giving fragments that differ only in H their own sizes, in place of one, moved some onsets by over 200 K, in several functionals alike. The model also assumes that H crowds only H, that bare metal atoms crowd only each other, that a co-reactant's own O, N, halogen, Si, B, Al or Zn species crowd only each other (but for O beside a halide or oxide precursor), and that all the rest crowd each other. In DFT's layers those groups do crowd each other. The assumption stands in for a real layer's defects and for reactions on top of it, so the groups' amounts can add up to more than a real face holds. One further run has a single group. Where a layer was calculated in two cells, and its lone fragment binds more strongly in the wider one than in the narrower, that gain is left out, as is any smaller repulsion."}, "checks_against_measurements": ["This model missed our pass mark against published processes (70% of each outcome right, and temperatures within 50 K, better than guessing their median and 75% in order). So did an earlier version, whose cases guided its changes. It ran at its own doses, on flat faces, and is fitted to no case, but wasn't built blind to any. Growth counted, self-limited or not, at any temperature that the paper tried, unless one foreign solid stayed favoured. The figures are rev-vdW-DF2's. Its new cases are too few for a pass. Of 6 processes that grew the metal, it grew it in 3, but all of those are just old cases with one more dose. In 6 that grew an oxide or a nitride, it grew no metal, but nothing else either. For 7 precursors, its temperatures of decomposition were a mean 219 K from the published ones (42% of the absolute temperature; +162 K with its sign), or 120 K (23%; +40 K) if their carbon can become graphite, against 85 K for guessing their median. Many of the published ones are only upper bounds, and one is disputed. On the old cases, which are no test of the changes, it grew the metal in 19 of the 24 that did (RPBE in 4, and rev-vdW-DF2 in 2 if every adsorbate crowds every other), and wrongly in 3 of the 11 that didn't. It was off by 78 K (16%; +58 K) in 18 lowest reported temperatures of growth, against 47 K for guessing, and by 267 K (50%; +255 K) in 8 of decomposition, or 126 K (24%; +37 K) with graphite, against 86 K. Temperatures outside 50 to 650 °C count as those ends, and without graphite 9 of the 15 precursors didn't decompose below 650 °C. Most of the processes that grew the metal burn the ligands of Ru, Rh or Ir, and none confirms the model's growth from a chloride, or of a silicide or an aluminide.", "The model also missed our pass mark on published processes for Co, Cu, Ni, Pt, W and four nitrides, with no silicide or aluminide among them. They were listed beforehand, but the model was then changed after runs on closely related cycles, and a few weren't calculated. In rev-vdW-DF2 it grew the metal in 13 of 15 that did (7 if every adsorbate crowds every other, and 4 in RPBE), though two of those were only a Cu precursor's own decomposition. The count stayed at 13 until more of nitrogen's steps were added, which made it 14, but that came after these results had been seen, so the gain is no test. It grew the metal in just 2 of 12 more that had been set aside as poorer tests. It grew a conducting nitride in 2 of 10 that did, and only from 450 °C. Of 28 that gave an oxide, another nitride or nothing, it wrongly grew the conductor in 11 (4 with that crowding), and nothing in 14. With O₂ or O₃ as the only co-reactant, all 12 processes of Co, Cu, Ni and W really gave oxides, but it gave the metal in 7. It was off by a mean 122 K (23% of the absolute temperature; +89 K with its sign) in 11 lowest reported temperatures of growth, most of all on the nitrides, against 79 K for guessing their median. In 11 temperatures of decomposition, many only bounds and none on Cu or Ni, it was off by 264 K (51%; +264 K), or 135 K (26%; +84 K) with graphite, against 66 K. Those figures count as 650 °C the 2 that didn't grow below that, and the 7 that didn't decompose (1 with graphite).", "Against the tabulated enthalpies of 26 whole reactions of 12 precursors (halides, carbonyls and RuO₄), for each molecule of precursor, the mean absolute error was 1.57 eV (47% of the mean size) in rev-vdW-DF2, 1.59 (47%) in r²SCAN+rVV10, 1.94 (57%) in optB88-vdW and 1.76 (52%) in RPBE. Every one was too far uphill in every method, so the methods' spread doesn't show this error. VASP repeated three of them in all but RPBE, and was a further 0.05 to 0.36 eV uphill (2% to 13% of the error). In rev-vdW-DF2, 93 differences between them of over 0.3 eV (5.1 on average) were 15% off, and 95% had the right sign. So rev-vdW-DF2 missed our pass mark (0.5 eV and 15%). For 3 that burn two precursors' ligands, the mean absolute error was 5.53 eV (8.9% of the mean size) in rev-vdW-DF2, 4.46 (7.1%) in r²SCAN+rVV10, 5.67 (9.1%) in optB88-vdW and 4.88 (7.8%) in RPBE. So rev-vdW-DF2 missed our pass mark (the same).", "Against 15 barriers of small molecules on Ru, Rh, Ir and NiAl, derived from measurements (three are those of functionals that match molecular beams, one of them RPBE), the mean absolute error was 0.41 eV (46% of the mean size) in rev-vdW-DF2, 0.50 (55%) in r²SCAN+rVV10, 0.35 (39%) in optB88-vdW and 0.16 (18%) in RPBE. On average rev-vdW-DF2 put the 7 from the gas 0.56 eV (77%) too low, the 5 splittings on the surface 0.29 eV (31%) too low and the 3 recombinations 0.28 eV (22%) too high. In rev-vdW-DF2, 29 differences between them of over 0.2 eV (0.87 on average) were 58% off, and 86% had the right sign. So rev-vdW-DF2 missed our pass mark (0.2 eV and 25%, with differences under 50% off and 85% right in sign). RPBE met it. Trends between faces are barely tested. No measured case had a halogen, a precursor or a large ligand, or was on Mo or a silicide.", "Against 9 binding energies of H, O and small molecules on Ru, Rh and Ir, derived from measurements, the mean absolute error was 0.33 eV (29% of the mean size) in rev-vdW-DF2, 0.49 (43%) in r²SCAN+rVV10, 0.33 (29%) in optB88-vdW and 0.29 (25%) in RPBE. In rev-vdW-DF2, all of them were too strong. RPBE's error is mostly that of NH₃ and two alkanes, which it binds too weakly or not at all. In rev-vdW-DF2, 7 differences between them of over 0.2 eV (0.61 on average) were 25% off, and 100% had the right sign. So rev-vdW-DF2 missed our pass mark (0.2 eV and 25%, with differences under 50% off and 85% right in sign). Trends between faces are barely tested. No measured case had a halogen, a precursor or a large ligand, or was on Mo or a compound."], "this_network": {"fragments": 77, "steps": {"with a saddle": 117, "with no saddle on their lowest proposed path": 2, "with an estimated top": 1, "dropped, since a fragment of theirs falls apart by itself": 1}, "layers": 18}, "how_steps_are_given": "Each functional's list is the reaction energy and the barrier (electronic, in eV), and log10 of the rate constant per second at 200, 300 and 400 °C. All are for the bare face, and count from reactants that lie apart, so crowding changes them. A rate is the constant times each reactant's coverage, and a landing's is for one site at its dose's pressure. The bonds and the prefactor are rev-vdW-DF2's, and the prefactor goes with the electronic barrier at 300 °C. The lists of fastest steps rank only scissions, chosen transfers and desorption, and not additions or most other reverse steps, which may be faster.", "cycle": {"simulation": "rev-vdW-DF2's at 400 °C", "outcome": "no growth of TiSi2, with solid Si3N4 favoured", "route": "A closed route for one unit of film, which doesn't run at any useful rate. It's pieced together from the commonest steps in any of that simulation's cycles, with a preference for taking up a co-reactant and for ordinary by-products.", "net": {"reaction": "Ti(N(CH3)2)4(g) + 2 SiH2Cl2(g) → TiSi2(s) + 4 CH3NCH2(g) + 2 H2(g) + 4 HCl(g)", "electronic energy, and free energy at 200, 300 and 400 °C with each gas at 1 bar, in eV": {"rev-vdW-DF2": [7.72, 2.51, 1.58, 0.64], "r²SCAN+rVV10": [8.57, 3.36, 2.43, 1.49], "optB88-vdW": [8.33, 3.12, 2.19, 1.25], "RPBE": [6.83, 1.62, 0.68, -0.25]}, "agreement": "The functionals agree on the sign at 300 °C, where they differ by up to 1.75 eV, or 102% of its mean size.", "by_other_methods": {"about": "Enthalpy at 298 K, partly from measurement. The gases and the solid's free atoms are in each method, in Gaussians, with rev-vdW-DF2's vibrations. The atoms condense by their elements' measured enthalpies of sublimation (CRC Handbook, 2000), and a compound forms from its elements in rev-vdW-DF2. It has no spin–orbit coupling, whose lowering of a heavy atom would put deposition further downhill. No rate or simulation uses it. Against the tabulated enthalpies of 12 reductions of gaseous halides and oxides by H₂, the mean absolute error was 0.46 eV (20% of the mean size) in ωB97M-V, 0.55 (23%) in ωB97M(2) and 0.35 (15%) in CCSD(T). So ωB97M-V missed our pass mark (0.5 eV and 15%). On the 26 reactions by which the slabs' methods were checked, the mean absolute error was 0.72 eV (21% of the mean size) in ωB97M-V, 0.85 (25%) in ωB97M(2) and 0.32 (9.4%) in CCSD(T). On the 3 that burn ligands, the mean absolute error was 1.68 eV (2.7% of the mean size) in ωB97M-V, 1.68 (2.7%) in ωB97M(2) and 0.32 (2.1%) in CCSD(T) (on the 1 that gave a value). No scored case had Rh or Ir.", "enthalpy_at_25_°C_eV": {"CCSD(T)": 6.85, "ωB97M-V": 6.55, "ωB97M(2)": 6.85}}}, "doses": [{"dose": "Ti(N(CH3)2)4", "sum": "Ti(N(CH3)2)4(g) + 2 Si* → TiSi2(s) + 4 CH3NCH2(g) + 2 H2(g)", "steps": [{"step": "Ti(N(CH3)2)4(g) → Ti(N(CH3)2)4*", "rev-vdW-DF2": [-1.76, 0.0, 3.7, 3.7, 3.7], "r²SCAN+rVV10": [-2.06, 0.0, 3.7, 3.7, 3.7], "optB88-vdW": [-1.8, 0.0, 3.7, 3.7, 3.7], "RPBE": [0.77, 0.77, -16.4, -14.7, -13.4]}, {"step": "Ti(N(CH3)2)4* → Ti(N(CH3)2)3* + N(CH3)2*", "rev-vdW-DF2": [-1.18, 0.37, 9.0, 9.7, 10.2], "r²SCAN+rVV10": [-1.23, 0.41, 8.5, 9.3, 9.8], "optB88-vdW": [-1.07, 0.35, 9.2, 9.9, 10.3], "RPBE": [-1.08, 0.25, 10.2, 10.7, 11.1], "bonds_at_the_saddle": "Ti–N 3.26 Å", "log10_prefactor": 12.9}, {"step": "Ti(N(CH3)2)3* → Ti(N(CH3)2)2* + N(CH3)2*", "rev-vdW-DF2": [-0.64, 0.15, 11.2, 11.5, 11.7], "r²SCAN+rVV10": [-0.63, 0.2, 10.7, 11.1, 11.3], "optB88-vdW": [-0.58, 0.14, 11.3, 11.6, 11.8], "RPBE": [-0.59, 0.08, 11.9, 12.1, 12.2], "bonds_at_the_saddle": "Ti–N 2.74 Å", "log10_prefactor": 12.8}, {"step": "Ti(N(CH3)2)2* → Ti(N(CH3)2)* + N(CH3)2*", "rev-vdW-DF2": [-0.3, 0.35, 9.6, 10.2, 10.7], "r²SCAN+rVV10": [-0.3, 0.38, 9.3, 10.0, 10.5], "optB88-vdW": [-0.27, 0.34, 9.7, 10.3, 10.8], "RPBE": [-0.38, 0.04, 12.9, 12.9, 13.0], "bonds_at_the_saddle": "Ti–N 2.90 Å", "log10_prefactor": 13.3}, {"step": "Ti(N(CH3)2)* → Ti(CH3NCH2)* + H*", "rev-vdW-DF2": [0.18, 0.99, 3.2, 4.8, 5.9], "r²SCAN+rVV10": [0.11, 1.05, 2.6, 4.3, 5.5], "optB88-vdW": [0.24, 1.05, 2.6, 4.3, 5.5], "RPBE": [0.33, 1.19, 1.1, 3.1, 4.5], "bonds_at_the_saddle": "C–H 1.79 Å", "log10_prefactor": 13.5}, {"step": "Ti(CH3NCH2)* → Ti* + CH3NCH2*", "rev-vdW-DF2": [0.4, 1.19, -0.5, 1.7, 3.2], "r²SCAN+rVV10": [0.37, 1.26, -1.2, 1.1, 2.8], "optB88-vdW": [0.44, 1.19, -0.5, 1.7, 3.2], "RPBE": [0.78, 1.58, -4.7, -1.7, 0.3], "bonds_at_the_saddle": "Ti–N 2.53 Å", "log10_prefactor": 12.2}, {"step": "N(CH3)2* → CH3NCH2* + H*", "times": "3", "rev-vdW-DF2": [0.35, 1.37, -0.1, 2.2, 3.8], "r²SCAN+rVV10": [0.28, 1.45, -0.9, 1.5, 3.2], "optB88-vdW": [0.37, 1.43, -0.6, 1.8, 3.4], "RPBE": [0.43, 1.5, -1.4, 1.1, 2.9], "bonds_at_the_saddle": "C–H 1.55 Å", "log10_prefactor": 14.3}, {"step": "CH3NCH2* → CH3NCH2(g)", "times": "4", "rev-vdW-DF2": [1.69, 1.69, 0.9, 3.8, 5.9], "r²SCAN+rVV10": [1.88, 1.88, -1.1, 2.2, 4.5], "optB88-vdW": [1.67, 1.67, 1.1, 4.0, 6.1], "RPBE": [0.7, 0.7, 11.4, 12.5, 13.1], "log10_prefactor": 18.7}, {"step": "2 H* → H2*", "times": "2", "note": "Its top is the highest of several saddles.", "rev-vdW-DF2": [0.77, 0.95, 3.6, 5.5, 6.8], "r²SCAN+rVV10": [0.99, 1.16, 1.5, 3.7, 5.3], "optB88-vdW": [0.72, 0.92, 4.0, 5.9, 7.1], "RPBE": [0.57, 0.84, 4.9, 6.5, 7.7], "bonds_at_the_saddle": "H–H 0.77 Å", "log10_prefactor": 13.9}, {"step": "H2* → H2(g)", "times": "2", "rev-vdW-DF2": [0.05, 0.05, 11.1, 11.0, 11.0], "r²SCAN+rVV10": [0.04, 0.04, 11.2, 11.1, 11.0], "optB88-vdW": [0.06, 0.06, 11.0, 10.9, 10.9], "RPBE": [-0.01, 0.0, 11.7, 11.5, 11.4], "log10_prefactor": 11.5}, {"step": "Ti* → Ti(s)", "reaction_energy_eV": {"rev-vdW-DF2": 0.47, "r²SCAN+rVV10": 0.6, "optB88-vdW": 0.43, "RPBE": 0.49}}, {"step": "1/2 Ti(s) + Si* → 1/2 TiSi2(s)", "times": "2", "reaction_energy_eV": {"rev-vdW-DF2": -0.81, "r²SCAN+rVV10": -0.82, "optB88-vdW": -0.71, "RPBE": -0.78}}]}, {"dose": "SiH2Cl2", "sum": "2 SiH2Cl2(g) → 4 HCl(g) + 2 Si*", "steps": [{"step": "SiH2Cl2(g) → SiH2Cl2*", "times": "2", "rev-vdW-DF2": [-0.33, 0.0, 4.9, 4.8, 4.6], "r²SCAN+rVV10": [-0.33, 0.0, 4.9, 4.9, 4.6], "optB88-vdW": [-0.41, 0.0, 4.9, 4.9, 4.8], "RPBE": [0.16, 0.16, 0.0, 0.5, 0.9]}, {"step": "SiH2Cl2* → SiHCl2* + H*", "times": "2", "note": "Its lowest proposed path had no saddle. Any further barrier is the height of a pose on that path over the lowest one.", "rev-vdW-DF2": [-1.03, 0.04, 12.2, 12.4, 12.4], "r²SCAN+rVV10": [-1.17, 0.05, 12.1, 12.2, 12.3], "optB88-vdW": [-0.89, 0.09, 11.7, 11.9, 12.0], "RPBE": [-0.62, 0.23, 10.2, 10.6, 11.0], "log10_prefactor": 12.7}, {"step": "SiHCl2* → SiCl2* + H*", "times": "2", "rev-vdW-DF2": [-0.21, 0.46, 8.7, 9.5, 10.0], "r²SCAN+rVV10": [-0.31, 0.57, 7.6, 8.5, 9.2], "optB88-vdW": [-0.16, 0.48, 8.5, 9.3, 9.9], "RPBE": [-0.25, 0.52, 8.2, 9.0, 9.6], "bonds_at_the_saddle": "Si–H 2.22 Å", "log10_prefactor": 13.6}, {"step": "SiCl2* → SiCl* + Cl*", "times": "2", "rev-vdW-DF2": [-0.72, 0.4, 8.2, 9.0, 9.5], "r²SCAN+rVV10": [-0.73, 0.6, 6.2, 7.3, 8.0], "optB88-vdW": [-0.6, 0.45, 7.7, 8.5, 9.1], "RPBE": [-0.56, 0.66, 5.4, 6.7, 7.5], "bonds_at_the_saddle": "Si–Cl 2.38 Å", "log10_prefactor": 12.5}, {"step": "SiCl* → Cl* + Si*", "times": "2", "rev-vdW-DF2": [-0.18, 0.71, 5.0, 6.3, 7.2], "r²SCAN+rVV10": [-0.22, 0.82, 3.9, 5.4, 6.4], "optB88-vdW": [-0.23, 0.74, 4.7, 6.0, 7.0], "RPBE": [0.05, 0.78, 4.3, 5.7, 6.7], "bonds_at_the_saddle": "Si–Cl 2.57 Å", "log10_prefactor": 12.6}, {"step": "Cl* + H* → HCl*", "times": "4", "rev-vdW-DF2": [1.66, 1.71, -4.5, -1.3, 0.9], "r²SCAN+rVV10": [1.87, 1.92, -6.7, -3.1, -0.7], "optB88-vdW": [1.63, 1.7, -4.3, -1.2, 1.0], "RPBE": [1.31, 1.49, -2.0, 0.7, 2.6], "bonds_at_the_saddle": "Cl–H 1.43 Å", "log10_prefactor": 13.7}, {"step": "HCl* → HCl(g)", "times": "4", "rev-vdW-DF2": [0.25, 0.25, 11.9, 12.2, 12.4], "r²SCAN+rVV10": [0.24, 0.24, 11.9, 12.2, 12.4], "optB88-vdW": [0.28, 0.28, 11.5, 11.9, 12.2], "RPBE": [0.01, 0.01, 13.0, 13.1, 13.1], "log10_prefactor": 14.4}]}]}, "competing_reactions": {"fastest_steps_of_each_reactant_and_ligand": {"Ti(N(CH3)2)4*": [{"step": "Ti(N(CH3)2)4* → Ti(N(CH3)2)3* + N(CH3)2*", "values": "as above"}, {"step": "Ti(N(CH3)2)4* → Ti(N(CH3)2)4(g)", "rev-vdW-DF2": [1.76, 1.76, 6.2, 9.2, 11.3], "r²SCAN+rVV10": [2.06, 2.06, 3.0, 6.6, 9.0], "optB88-vdW": [1.8, 1.8, 5.8, 8.8, 10.9], "RPBE": [-0.77, 0.0, 13.0, 13.1, 13.1], "log10_prefactor": 24.7}, {"step": "Ti(N(CH3)2)4* → Ti(CH3NCH2)(N(CH3)2)3* + H*", "rev-vdW-DF2": [-0.66, 1.01, 4.1, 5.7, 6.8], "r²SCAN+rVV10": [-0.81, 1.1, 3.0, 4.8, 6.1], "optB88-vdW": [-0.6, 1.06, 3.5, 5.2, 6.4], "RPBE": [-0.4, 1.12, 2.9, 4.7, 6.0], "bonds_at_the_saddle": "C–H 1.75 Å", "log10_prefactor": 14.5}], "SiH2Cl2*": [{"step": "SiH2Cl2* → SiH2Cl2(g)", "rev-vdW-DF2": [0.33, 0.33, 12.7, 13.1, 13.1], "r²SCAN+rVV10": [0.33, 0.33, 12.7, 13.1, 13.1], "optB88-vdW": [0.41, 0.41, 11.8, 12.4, 12.7], "RPBE": [-0.16, 0.0, 13.0, 13.1, 13.1], "log10_prefactor": 15.9}, {"step": "SiH2Cl2* → SiHCl2* + H*", "values": "as above"}, {"step": "SiH2Cl2* → SiH2Cl* + Cl*", "note": "Its top is the highest of several saddles.", "rev-vdW-DF2": [-1.32, 0.3, 8.7, 9.2, 9.5], "r²SCAN+rVV10": [-1.44, 0.41, 7.5, 8.2, 8.7], "optB88-vdW": [-1.19, 0.47, 7.0, 7.8, 8.3], "RPBE": [-0.82, 0.83, 3.1, 4.6, 5.6], "bonds_at_the_saddle": "Cl–Si 2.56 Å", "log10_prefactor": 11.8}], "N(CH3)2*": [{"step": "N(CH3)2* → CH3NCH2* + H*", "values": "as above"}]}, "the_precursor_alone": {"about": "One dose and purge of the precursor on the clean face at 400 °C, in rev-vdW-DF2's simulation.", "gases_given_off_less_taken_up_per_nm2": {"H2(g)": 3.7, "Ti(N(CH3)2)4(g)": -0.31, "CH3NCH2(g)": 0.014}, "left_on_each_nm2": {"Si*": 3.8, "C*": 2.5, "N*": 1.2}, "one_of_its_routes": "TiSi2(s) + Ti(N(CH3)2)4(g) → 2 TiSi(s) + 12 H2(g) + 8 C* + 4 N*", "steps": [{"step": "Ti(N(CH3)2)4(g) → Ti(N(CH3)2)4*", "values": "as above"}, {"step": "Ti(N(CH3)2)4* → Ti(N(CH3)2)3* + N(CH3)2*", "values": "as above"}, {"step": "Ti(N(CH3)2)3* → Ti(N(CH3)2)2* + N(CH3)2*", "values": "as above"}, {"step": "Ti(N(CH3)2)2* → Ti(N(CH3)2)* + N(CH3)2*", "values": "as above"}, {"step": "Ti(N(CH3)2)* → Ti(CH3NCH2)* + H*", "values": "as above"}, {"step": "Ti(CH3NCH2)* → Ti* + CH3NCH2*", "values": "as above"}, {"step": "N(CH3)2* → CH3NCH2* + H*", "times": "3", "values": "as above"}, {"step": "CH3NCH2* → CH3NCH* + H*", "times": "4", "rev-vdW-DF2": [-0.12, 0.59, 8.3, 9.2, 9.8], "r²SCAN+rVV10": [-0.13, 0.67, 7.5, 8.5, 9.2], "optB88-vdW": [-0.13, 0.66, 7.6, 8.5, 9.2], "RPBE": [-0.18, 0.76, 6.5, 7.6, 8.5], "bonds_at_the_saddle": "C–H 1.59 Å", "log10_prefactor": 14.3}, {"step": "CH3NCH* → CH3N* + CH*", "times": "4", "rev-vdW-DF2": [-1.06, 0.67, 6.3, 7.4, 8.2], "r²SCAN+rVV10": [-1.17, 0.75, 5.4, 6.7, 7.6], "optB88-vdW": [-1.07, 0.67, 6.2, 7.3, 8.2], "RPBE": [-0.83, 0.91, 3.7, 5.3, 6.4], "bonds_at_the_saddle": "C–N 2.02 Å", "log10_prefactor": 13.3}, {"step": "CH3N* → CH2N* + H*", "times": "4", "rev-vdW-DF2": [0.24, 0.92, 4.4, 5.8, 6.9], "r²SCAN+rVV10": [0.19, 0.95, 4.0, 5.5, 6.6], "optB88-vdW": [0.31, 0.99, 3.7, 5.2, 6.3], "RPBE": [0.41, 1.07, 2.8, 4.5, 5.7], "bonds_at_the_saddle": "C–H 1.67 Å", "log10_prefactor": 13.9}, {"step": "CH2N* → HCN* + H*", "times": "4", "rev-vdW-DF2": [0.21, 0.83, 5.4, 6.7, 7.7], "r²SCAN+rVV10": [0.2, 0.9, 4.7, 6.2, 7.2], "optB88-vdW": [0.21, 0.86, 5.1, 6.5, 7.4], "RPBE": [0.28, 0.91, 4.6, 6.1, 7.1], "bonds_at_the_saddle": "C–H 1.67 Å", "log10_prefactor": 14.1}, {"step": "HCN* → CH* + N*", "times": "4", "rev-vdW-DF2": [-1.09, 0.76, 5.4, 6.7, 7.7], "r²SCAN+rVV10": [-1.34, 0.71, 5.9, 7.2, 8.1], "optB88-vdW": [-1.13, 0.79, 5.0, 6.4, 7.4], "RPBE": [-1.08, 0.72, 5.8, 7.1, 8.0], "bonds_at_the_saddle": "C–N 1.85 Å", "log10_prefactor": 13.4}, {"step": "CH* → C* + H*", "times": "8", "rev-vdW-DF2": [0.19, 1.5, -1.5, 1.1, 2.9], "r²SCAN+rVV10": [0.19, 1.67, -3.3, -0.5, 1.6], "optB88-vdW": [0.15, 1.51, -1.6, 1.0, 2.8], "RPBE": [0.3, 1.57, -2.3, 0.4, 2.3], "bonds_at_the_saddle": "C–H 1.61 Å", "log10_prefactor": 14.2}, {"step": "2 H* → H2*", "times": "12", "values": "as above"}, {"step": "H2* → H2(g)", "times": "12", "values": "as above"}, {"step": "Ti* → Ti(s)", "values": "as above"}, {"step": "TiSi2(s) → TiSi(s) + Si*", "times": "2", "reaction_energy_eV": {"rev-vdW-DF2": 0.1, "r²SCAN+rVV10": 0.0, "optB88-vdW": -0.03, "RPBE": 0.07}}, {"step": "1/2 Ti(s) + Si* → 1/2 TiSi2(s)", "times": "2", "values": "as above"}]}, "by_thermodynamics": {"about": "Each reactant's most favourable overall reaction by itself or with the film, whatever its rate, among the calculated solids and this network's gases, by rev-vdW-DF2's free energy at 300 °C.", "Ti(N(CH3)2)4": {"reaction": "11/3 TiSi2(s) + Ti(N(CH3)2)4(g) → 22/3 SiC(s) + 2/3 TiC(s) + 4 TiN(s) + 12 H2(g)", "electronic energy, and free energy at 200, 300 and 400 °C with each gas at 1 bar, in eV": {"rev-vdW-DF2": [-8.92, -16.74, -17.83, -18.94], "r²SCAN+rVV10": [-9.59, -17.41, -18.49, -19.6], "optB88-vdW": [-10.24, -18.06, -19.14, -20.25], "RPBE": [-4.33, -12.15, -13.23, -14.34]}, "agreement": "The functionals agree on the sign at 300 °C, where they differ by up to 5.91 eV, or 34% of its mean size."}, "SiH2Cl2": {"reaction": "1/2 TiSi2(s) + SiH2Cl2(g) → 2 Si(s) + 1/2 TiCl4(g) + H2(g)", "electronic energy, and free energy at 200, 300 and 400 °C with each gas at 1 bar, in eV": {"rev-vdW-DF2": [-0.24, -0.46, -0.5, -0.54], "r²SCAN+rVV10": [-0.2, -0.42, -0.46, -0.5], "optB88-vdW": [-0.43, -0.65, -0.69, -0.73], "RPBE": [-0.13, -0.35, -0.39, -0.43]}, "agreement": "The functionals agree on the sign at 300 °C, where they differ by up to 0.30 eV, or 59% of its mean size."}}, "decomposition_in_the_gas": {"method": "Single points in Gaussian bases in our DFT code, on PBE0-D3(BJ) structures, for the single steps that a search with the learned potential OrbMol-v2 found likeliest. Saddles have transition-state theory's rates, and bonds that break without one a ceiling, from rejoining at every collision. The rates are for 10 Pa of the vapour in 100 Pa of N2, and are forward ones alone, so less is lost where the products rejoin. Surfaces, chains and routes of several steps aren't counted, and can be far faster. Against 5 measured rates of silanes' and aluminium alkyls' eliminations at high pressure, the rates were off by a mean factor of 18.1 in ωB97M-V, 19.8 in PBE0-D3(BJ) and 86.0 in r²SCAN-D4. As free-energy barriers, in ωB97M-V, 8 differences between them of over 0.2 eV (0.68 on average) were 29% off, and 100% had the right sign. So ωB97M-V missed our pass mark (tenfold, with differences under 50% off and 85% right in sign). No transition metal's rate was checked, nor the slowing at low pressure. These rates aren't in the simulation.", "Ti(N(CH3)2)4": {"fastest_at_400_°C": "Ti(N(CH3)2)4 → Ti(CH3NCH2)(N(CH3)2)2 + HN(CH3)2", "log10 of the calculated channels' forward rate per second at 200, 300 and 400 °C": {"ωB97M-V": [-4.0, -1.0, 1.2], "PBE0-D3(BJ)": [-3.4, 0.4, 2.3], "r²SCAN-D4": [-4.3, -0.2, 2.1], "ωB97M(2)": [-3.9, -0.7, 1.4], "CCSD(T)": [-4.5, -0.7, 1.4]}}, "SiH2Cl2": {"fastest_at_400_°C": "SiH2Cl2 → SiHCl + HCl", "log10 of the calculated channels' forward rate per second at 200, 300 and 400 °C": {"ωB97M-V": [-18.9, -13.3, -9.4], "PBE0-D3(BJ)": [-17.4, -12.1, -8.4], "r²SCAN-D4": [-18.2, -12.7, -8.9], "ωB97M(2)": [-19.7, -14.0, -10.0], "CCSD(T)": [-19.3, -13.6, -9.7]}}}}, "simulated_growth": {"about": "Simulated every 25 °C. Growth is the metal's atoms a nm² in the last cycle, and counts from 0.15. It's unlimited, as in chemical vapour deposition, if it's over 30 or if a dose of the precursor by itself still deposits over a quarter as much after 200 to 1,900 s of it, on the shared steps, which lack any traps or routes that this cycle's add. That deposit may then still be changing, by tenfold or more. What one reactant deposits otherwise is named at about that share, and etching is a net loss of the metal. Such rates assume an endless supply of gas. Self-limited growth needn't be saturated, since the cycle may clear the residues that stop a reactant by itself. A window is where growth is self-limited, the metal's share of the deposit is within 9 at.% of the film's, the precursor doesn't go on depositing with its residues, and no foreign solid is named. One is named only if it's favoured at the end of every dose (in unlimited growth, of the precursor's), among the elements and the incomplete set of compounds, nearly all binary, that were calculated. The face also has to hold over one atom a nm² of each of its foreign elements, even if only in whole ligands, so a solid may be favoured within a window too. Of several, the one that gains most for each of its atoms is named, though another may be more stable. All four functionals put every checked deposition from a halide, a carbonyl or RuO4 too far uphill, by about half of its enthalpy's mean size, so a lack of growth, or etching, may be false even where they agree.", "doubt": "The precursor's carbon has no sink in the model's main runs, so any that stays shuts the face, and limits the growth by assumption. A lack of deposition by the precursor alone, or a window's upper end, is therefore no sign that it's stable. In the other limit, if its carbon can also become graphite with no barrier, which may be too easy, the precursor alone first goes on depositing at 600 °C in rev-vdW-DF2. Only bare C atoms and chains become graphite, so any other fragments can jam the face, and delay that by over 100 K. ", "rev-vdW-DF2": {"outcomes": {"50 to 75 °C": "no growth of TiSi2, with solid Si3N4 favoured", "100 °C": "no growth of TiSi2, with solid C favoured", "125 °C": "no growth of TiSi2, with solid Si3N4 favoured", "150 °C": "no growth of TiSi2, with solid TiN favoured", "175 to 425 °C": "no growth of TiSi2, with solid Si3N4 favoured", "450 to 650 °C": "no growth of TiSi2, with solid SiC favoured"}, "°C": [100, 150, 200, 250, 300, 350, 400], "Ti in a cycle": [0, 0, 0, 0, 0, 0, 0], "Si in a cycle": [0, 0, 0, -0.0095, 0, 0, 0], "Ti from the precursor alone, with no sink for its carbon": [0, 0.018, 0, 0, 0, 0, 0], "Ti from the precursor alone, if its residues can form solids, and its carbon graphite, with no barrier": [0, 0.02, 0.028, 0.0063, 0, 0.0067, 0.021], "still_changing_in_the_last_cycle": "125 and 275 to 300 °C", "C left in broken ligands by its first dose": [12, 13, 5.8, 4.5, 3.3, 2.5, 2.5], "at_400_°C_where_the_cycles_give_no_growth": {"left_on_each_nm2": {"Si*": 14, "C*": 2.5, "N*": 1.2}, "most_limiting_step": "Ti(N(CH3)2)4* → Ti(N(CH3)2)3* + N(CH3)2*, in the dose and purge of Ti(N(CH3)2)4. Its barrier on the bare face is 0.37 eV. Made ten times faster both ways, it raises the growth a few cycles later from 0.00038 to 0.0021, the most of 7 tried that pile up no residue. Over the last 20 of 200 more cycles the mean growth is 0.0017 with that haste, and 0.00056 without."}}, "r²SCAN+rVV10": {"outcomes": {"50 to 75 °C": "no growth of TiSi2, with solid TiN favoured", "100 to 500 °C": "no growth of TiSi2, with solid Si3N4 favoured", "525 to 650 °C": "no growth of TiSi2, with solid SiC favoured"}, "°C": [100, 150, 200, 250, 300, 350, 400], "Ti in a cycle": [0, 0, 0, 0, 0, 0, 0], "Si in a cycle": [0, 0.009, 0, 0, 0, 0, 0], "Ti from the precursor alone, with no sink for its carbon": [0, 0.014, 0, 0, 0, 0, 0], "Ti from the precursor alone, if its residues can form solids, and its carbon graphite, with no barrier": [0, 0.014, 0.018, 0.028, 0.028, 0.009, 0.05], "still_changing_in_the_last_cycle": "150 and 350 °C", "C left in broken ligands by its first dose": [11, 11, 10, 5.8, 5.3, 4.0, 2.7], "at_400_°C_where_the_cycles_give_no_growth": {"left_on_each_nm2": {"Si*": 14, "C*": 2.5, "N*": 1.2}, "most_limiting_step": "Ti(N(CH3)2)4* → Ti(N(CH3)2)3* + N(CH3)2*, in the dose and purge of Ti(N(CH3)2)4. Its barrier on the bare face is 0.41 eV. Made ten times faster both ways, it raises the growth a few cycles later from -2.6e-05 to 0.0025, the most of 34 tried that pile up no residue. Over the last 20 of 200 more cycles the mean growth is 0.0016 with that haste, and 0.00036 without."}}, "optB88-vdW": {"outcomes": {"50 to 125 °C": "no growth of TiSi2, with solid Si3N4 favoured", "150 °C": "no growth of TiSi2, with solid TiN favoured", "175 to 475 °C": "no growth of TiSi2, with solid Si3N4 favoured", "500 to 650 °C": "no growth of TiSi2, with solid SiC favoured"}, "°C": [100, 150, 200, 250, 300, 350, 400], "Ti in a cycle": [0, 0, 0, 0, 0, 0, 0], "Si in a cycle": [0, 0, -0.0064, -0.0058, 0, 0, 0], "Ti from the precursor alone, with no sink for its carbon": [0, 0.028, 0, 0, 0, 0, 0], "Ti from the precursor alone, if its residues can form solids, and its carbon graphite, with no barrier": [0, 0.03, 0.05, 0.07, 0.021, 0.12, 0.084], "still_changing_in_the_last_cycle": "250 °C", "C left in broken ligands by its first dose": [11, 13, 4.9, 4.9, 3.6, 2.5, 2.5], "at_400_°C_where_the_cycles_give_no_growth": {"left_on_each_nm2": {"Si*": 14, "C*": 2.5, "N*": 1.2}, "most_limiting_step": "Ti(N(CH3)2)4* → Ti(N(CH3)2)3* + N(CH3)2*, in the dose and purge of Ti(N(CH3)2)4. Its barrier on the bare face is 0.35 eV. Made ten times faster both ways, it raises the growth a few cycles later from 0.0004 to 0.0034, the most of 30 tried that pile up no residue. Over the last 20 of 200 more cycles the mean growth is 0.0018 with that haste, and 0.00052 without."}}, "RPBE": {"outcomes": {"50 to 650 °C": "no growth of TiSi2"}, "°C": [100, 150, 200, 250, 300, 350, 400], "Ti in a cycle": [0, 0, 0, 0, 0, 0, 0], "Si in a cycle": [0, 0, 0, 0, 0, 0, 0], "Ti from the precursor alone, with no sink for its carbon": [0, 0, 0, 0, 0, 0, 0], "Ti from the precursor alone, if its residues can form solids, and its carbon graphite, with no barrier": [0, 0, 0, 0, 0, 0, 0], "C left in broken ligands by its first dose": [0, 0, 0, 0, 0, 0, 0], "at_400_°C_where_the_cycles_give_no_growth": {"left_on_each_nm2": {"Si*": 3.8}}}, "rev-vdW-DF2, if every adsorbate crowds every other": {"50 °C": "no growth of TiSi2, with solid TiN favoured", "75 to 100 °C": "no growth of TiSi2, with solid Si3N4 favoured", "125 °C": "no growth of TiSi2, with solid SiC favoured", "150 to 650 °C": "no growth of TiSi2"}, "rev-vdW-DF2, if a metal atom can join or leave the film with one halogen, as at a kink": {"50 to 75 °C": "no growth of TiSi2, with solid Si3N4 favoured", "100 °C": "no growth of TiSi2, with solid C favoured", "125 to 400 °C": "no growth of TiSi2, with solid Si3N4 favoured", "425 to 650 °C": "no growth of TiSi2, with solid SiC favoured"}}, "one_simulated_cycle": {"about": "Cycle 100 of rev-vdW-DF2's simulation at 400 °C, on each nm². Only the largest amounts are given.", "doses": [{"dose": "Ti(N(CH3)2)4", "gases_given_off_less_taken_up": {}, "left_after_its_purge": {"Si*": 14, "C*": 2.5, "N*": 1.2}, "change_in_solids": {}}, {"dose": "SiH2Cl2", "gases_given_off_less_taken_up": {"SiH2Cl2(g)": -57, "H2(g)": 57, "SiCl2(g)": 57}, "left_after_its_purge": {"Si*": 14, "C*": 2.5, "N*": 1.2}, "change_in_solids": {}}]}, "simulated_window_up_to_400_°C": {"rev-vdW-DF2": "none", "r²SCAN+rVV10": "none", "optB88-vdW": "none", "RPBE": "none", "agreement": "No functional has one.", "rev-vdW-DF2, if every adsorbate crowds every other": "none", "rev-vdW-DF2, if a metal atom can join or leave the film with one halogen, as at a kink": "none"}}